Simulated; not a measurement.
{"formula": "Ca2MnPd4Ge3", "space_group": "P-4m2", "property": "Bader charges", "method": {"name": "r²SCAN, with Bader's analysis of the density", "program": "our DFT code", "known_error": "In our tests on over 100 crystals, our DFT code's and VASP's mean charges of an element differed by 0.01 e in the median, and by about 0.3 e at most, in perchlorates, where our DFT code's match a calculation with all the electrons."}, "notes": ["Sites are numbered by element in the order of the structure's list, and are given only where an element's atoms differ by 0.05 e or more.", "A Bader charge is not an oxidation state: in a salt it's usually smaller, and in an alloy it also counts how the atoms share the space.", "Our own script averages the atoms' charges, and gives any maximum of the density on a bond between two like atoms of a non-metal or metalloid to those atoms.", "Electrons between the atoms, as in an electride, count as an atom's unless the density has a maximum there.", "The remaining notes are on the crystal's structure and ground state.", "r²SCAN can give a metal moments that are too large, or that the real one lacks, and can choose the wrong order."], "structure": {"cell": {"a": 4.213, "c": 10.564}, "sites": [["Ca", "2g", 0, 0.5, 0.2541], ["Mn", "1a", 0, 0, 0], ["Pd", "1c", 0.5, 0.5, 0.5], ["Pd", "1d", 0, 0, 0.5], ["Pd", "2g", 0, 0.5, 0.8607], ["Ge", "1b", 0.5, 0.5, 0], ["Ge", "2g", 0, 0.5, 0.6295]], "relaxed_in": "r²SCAN", "starting_structure": "a calculated one from the Alexandria database"}, "values": {"mean_charges_e": {"Ca": 1.44, "Mn": 0.72, "Pd": -0.82, "Ge": -0.1}, "charges_of_unlike_sites_e": {"Pd1": -0.57, "Pd2": -0.57, "Pd3": -1.07, "Ge1": -0.22, "Ge2": -0.04}, "mean_basin_volumes_Å3": {"Ca": 13.8, "Mn": 14.2, "Pd": 22.0, "Ge": 19.2}}, "ground_state": {"method": "r²SCAN", "program": "our DFT code", "energy_above_hull_meV_per_atom": 50, "magnetic_order": "antiferromagnetic"}, "run_times": {"this_property": ["Our DFT code, r²SCAN single point with Bader charges (20 atoms, 243 k-points, spin-polarised): 86 s on 16 vCPUs (Intel Xeon)."]}}